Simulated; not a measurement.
{"series": "Core levels of the products of the adsorption of the disubstituted silanes, SiH2X2, on Ir(111), with a quarter layer of O in fcc hollows (2×2)", "what_changes": "the group X", "about": "These values are gathered from the members' own records, and the series may have further members that aren't given here. A pair of members is compared in the methods that have both. The methods disagree on it if two put it in opposite orders, each by more than any stated margin, and it's otherwise too close to tell if one is within that margin. Signs are counted likewise. A percentage is null where the mean size is within the margin. Agreement between methods doesn't show that they're right.", "quantities": [{"quantity": "Si 2p3/2 binding energy from the Fermi level, in eV", "methods_and_checks": ["Plane-wave PAW DFT in VASP 6.6.1, as the difference of total energies with and without a core hole, corrected on a surface for the hole's periodic images. Each functional takes the same structure, which r²SCAN+rVV10 in our DFT code relaxed, mostly from a learned potential's proposal. Each element's binding energies are tied to one measured line, so the functionals' agreement on their size shows little, and it's their changes between members that test them. The runs have a frozen core, and on our test molecules r²SCAN's 2p shifts of Al, Si, P and S were on average 6 to 7% larger than all-electron PySCF's, by up to 0.6 eV, and some metals' were off by as large a share or more. A small shift whose initial- and final-state parts nearly cancel can be off by a larger one. A member with unlike atoms of an element gives the sort that its note names. Unless the quantity names an element, that atom can be of another element from one member to the next, as the one that binds comes first. Outside metals each face has its own zero, its vacuum level, so a change of binding energy between faces includes that of their potentials, and spectra wouldn't show it as it stands. Members can differ in their site and coverage, and their own records have the known errors."], "members": [{"member": "SiH2Cl2", "note": "2p3/2 of Si in ClHSi, bonded to H and Cl, and to O and Ir of the surface; its sort is unchecked against measurements", "r²SCAN": 100.38, "RPBE": 100.41, "PBEsol": 100.4}, {"member": "SiH2I2", "note": "2p3/2 of Si in HISi, bonded to H and I, and to O and Ir of the surface; its sort is unchecked against measurements", "r²SCAN": 100.35, "RPBE": 100.37, "PBEsol": 100.39}, {"member": "SiH2(NMe2)2", "note": "2p3/2 of Si in C4H12N2Si, bonded to 2 N, and to O and Ir of the surface; its sort is unchecked against measurements", "r²SCAN": 100.8, "RPBE": 100.82, "PBEsol": 100.79}], "agreement": {"margin": 0.1, "all methods": {"on_each_member's_sign": {"agree": 3, "disagree": 0}, "on_each_pair's_order": {"agree": 2, "disagree": 0, "too_close_to_tell": 1}}, "RPBE against r²SCAN": {"on_each_member's_sign": {"agree": 3, "disagree": 0}, "on_each_pair's_order": {"agree": 2, "disagree": 0, "too_close_to_tell": 1}, "mean_difference": 0.0233, "mean_absolute_difference_as_percent_of_the_mean_size": 0.0, "mean_absolute_difference_in_changes_between_members_as_percent_of_their_mean_size": 2.2}, "PBEsol against r²SCAN": {"on_each_member's_sign": {"agree": 3, "disagree": 0}, "on_each_pair's_order": {"agree": 2, "disagree": 0, "too_close_to_tell": 1}, "mean_difference": 0.0167, "mean_absolute_difference_as_percent_of_the_mean_size": 0.0, "mean_absolute_difference_in_changes_between_members_as_percent_of_their_mean_size": 11.1}}}, {"quantity": "shift of the named atom's line from the free molecule's, in eV", "methods_and_checks": ["Plane-wave PAW DFT in VASP 6.6.1, as the difference of total energies with and without a core hole, corrected on a surface for the hole's periodic images. Each functional takes the same structure, which r²SCAN+rVV10 in our DFT code relaxed, mostly from a learned potential's proposal. Each element's binding energies are tied to one measured line, so the functionals' agreement on their size shows little, and it's their changes between members that test them. The runs have a frozen core, and on our test molecules r²SCAN's 2p shifts of Al, Si, P and S were on average 6 to 7% larger than all-electron PySCF's, by up to 0.6 eV, and some metals' were off by as large a share or more. A small shift whose initial- and final-state parts nearly cancel can be off by a larger one. A member with unlike atoms of an element gives the sort that its note names. Unless the quantity names an element, that atom can be of another element from one member to the next, as the one that binds comes first. Outside metals each face has its own zero, its vacuum level, so a change of binding energy between faces includes that of their potentials, and spectra wouldn't show it as it stands. Members can differ in their site and coverage, and their own records have the known errors."], "members": [{"member": "SiH2Cl2", "note": "2p3/2 of Si in ClHSi, bonded to H and Cl, and to O and Ir of the surface; counted from free SiH2Cl2's Si bonded to 2 H and 2 Cl; its sort is unchecked against measurements", "r²SCAN": -2.76, "RPBE": -2.81, "PBEsol": -2.6}, {"member": "SiH2I2", "note": "2p3/2 of Si in HISi, bonded to H and I, and to O and Ir of the surface; counted from free SiH2I2's Si bonded to 2 H and 2 I; its sort is unchecked against measurements", "r²SCAN": -1.97, "RPBE": -2.01, "PBEsol": -1.85}, {"member": "SiH2(NMe2)2", "note": "2p3/2 of Si in C4H12N2Si, bonded to 2 N, and to O and Ir of the surface; counted from free SiH2(NMe2)2's Si bonded to 2 H and 2 N; its sort is unchecked against measurements", "r²SCAN": 0.17, "RPBE": 0.03, "PBEsol": 0.25}], "agreement": {"margin": 0.1, "all methods": {"on_each_member's_sign": {"agree": 2, "disagree": 0, "too_close_to_tell": 1}, "on_each_pair's_order": {"agree": 3, "disagree": 0}}, "RPBE against r²SCAN": {"on_each_member's_sign": {"agree": 2, "disagree": 0, "too_close_to_tell": 1}, "on_each_pair's_order": {"agree": 3, "disagree": 0}, "mean_difference": -0.0767, "mean_absolute_difference_as_percent_of_the_mean_size": 4.7, "mean_absolute_difference_in_changes_between_members_as_percent_of_their_mean_size": 3.4}, "PBEsol against r²SCAN": {"on_each_member's_sign": {"agree": 3, "disagree": 0}, "on_each_pair's_order": {"agree": 3, "disagree": 0}, "mean_difference": 0.12, "mean_absolute_difference_as_percent_of_the_mean_size": 7.3, "mean_absolute_difference_in_changes_between_members_as_percent_of_their_mean_size": 2.7}}}, {"quantity": "shift from the substrate's own line, of a surface atom that the species has changed, in eV", "methods_and_checks": ["Plane-wave PAW DFT in VASP 6.6.1, as the difference of total energies with and without a core hole, corrected on a surface for the hole's periodic images. Each functional takes the same structure, which r²SCAN+rVV10 in our DFT code relaxed, mostly from a learned potential's proposal. Each element's binding energies are tied to one measured line, so the functionals' agreement on their size shows little, and it's their changes between members that test them. The runs have a frozen core, and on our test molecules r²SCAN's 2p shifts of Al, Si, P and S were on average 6 to 7% larger than all-electron PySCF's, by up to 0.6 eV, and some metals' were off by as large a share or more. A small shift whose initial- and final-state parts nearly cancel can be off by a larger one. A member with unlike atoms of an element gives the sort that its note names. Unless the quantity names an element, that atom can be of another element from one member to the next, as the one that binds comes first. Outside metals each face has its own zero, its vacuum level, so a change of binding energy between faces includes that of their potentials, and spectra wouldn't show it as it stands. Members can differ in their site and coverage, and their own records have the known errors."], "members": [{"member": "SiH2Cl2", "note": "4f7/2 of surface Ir bonded to 9 Ir, and to Si of the species; its sort is unchecked against measurements", "r²SCAN": -0.25, "RPBE": -0.25, "PBEsol": -0.27}, {"member": "SiH2I2", "note": "4f7/2 of surface Ir bonded to 9 Ir, and to Si of the species; its sort is unchecked against measurements", "r²SCAN": -0.15, "RPBE": -0.16, "PBEsol": -0.18}, {"member": "SiH2(NMe2)2", "note": "4f7/2 of surface Ir bonded to 9 Ir, and to N of the species; its sort is unchecked against measurements", "r²SCAN": -0.06, "RPBE": -0.07, "PBEsol": -0.07}], "agreement": {"margin": 0.1, "all methods": {"on_each_member's_sign": {"agree": 2, "disagree": 0, "too_close_to_tell": 1}, "on_each_pair's_order": {"agree": 1, "disagree": 0, "too_close_to_tell": 2}}, "RPBE against r²SCAN": {"on_each_member's_sign": {"agree": 2, "disagree": 0, "too_close_to_tell": 1}, "on_each_pair's_order": {"agree": 1, "disagree": 0, "too_close_to_tell": 2}, "mean_difference": -0.00667, "mean_absolute_difference_as_percent_of_the_mean_size": 4.3, "mean_absolute_difference_in_changes_between_members_as_percent_of_their_mean_size": 5.3}, "PBEsol against r²SCAN": {"on_each_member's_sign": {"agree": 2, "disagree": 0, "too_close_to_tell": 1}, "on_each_pair's_order": {"agree": 1, "disagree": 0, "too_close_to_tell": 2}, "mean_difference": -0.02, "mean_absolute_difference_as_percent_of_the_mean_size": 13.0, "mean_absolute_difference_in_changes_between_members_as_percent_of_their_mean_size": 10.5}}}]}